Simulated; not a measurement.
{"formula": "BiAsSe3", "space_group": "R3m", "property": "Pockels effect", "method": {"name": "r²SCAN perturbation theory for χ⁽²⁾, the Raman tensors and the Born charges, and r²SCAN+rVV10 finite displacements for the vibrations at Γ, in a clamped cell at 0 K and at low optical frequency", "program": "The DFT code, with our own scripts for combining those by Veithen, Gonze and Ghosez's formula", "known_error": "The error of these figures isn't known, since our tests against measurement counted no such run."}, "notes": ["A direction in square brackets is a lattice vector's.", "If spin–orbit coupling, which this response leaves out, makes the real gap narrower than r²SCAN's is without it, the electrons' response is probably larger, and if it closes or inverts the gap these values don't hold.", "Where a cation has a lone pair, as Pb, Bi and Sn can, r²SCAN can greatly overstate the polar distortion, as it did in PbTiO₃ and Sn₂P₂S₆.", "The remaining notes are on the crystal's structure and ground state.", "The ground state's two gaps alone don't show whether spin–orbit coupling has inverted the bands.", "Without spin–orbit coupling, the gap in r²SCAN+rVV10 of a compound of Pb, Bi or Po can be far wider than the real one, as it is in PbTe and Bi₂Te₃.", "With spin–orbit coupling a gap in r²SCAN+rVV10 is usually too narrow, unless the bands are inverted, so it needn't be nearer the real one than the gap without."], "caution": "Some of these results are doubtful; see the notes after them.", "structure": {"cell": {"a": 3.954, "c": 28.77}, "sites": [["Bi", "3a", 0, 0, 0], ["As", "3a", 0, 0, 0.2044], ["Se", "3a", 0, 0, 0.3912], ["Se", "3a", 0, 0, 0.5966], ["Se", "3a", 0, 0, 0.8237]], "relaxed_in": "r²SCAN+rVV10", "starting_structure": "a calculated one, made by putting other elements into a structure from the Materials Project or the Crystallography Open Database and relaxing it with the learned potential PET-OMat"}, "values": {"largest_r_pm_per_V": null, "largest_n3r_pm_per_V": null, "largest_n3r_over_the_permittivity_along_the_field_pm_per_V": null}, "ground_state": {"method": "r²SCAN+rVV10", "program": "dft", "energy_above_hull_meV_per_atom": 53, "magnetic_order": "none"}, "notes_on_the_results": {"notes": ["This run failed a check, so its figures are only in these notes, as calculated, and aren't given as values. In r²SCAN+rVV10 the least direct gap is only 0.58 eV, under our limit of 0.7 eV, below which a response of third order depends strongly on the gap, and may not be converged.", "The electrons' response keeps r²SCAN's own gap, which is about 0.6 eV on its k-mesh, though a mesh can miss the band edges. The cell is clamped, as above its acoustic resonances, so the part that a piezoelectric strain adds is left out.", "r in pm/V, with its electrons' and its ions' parts in brackets, and x along a and z along c: r₅₁ = −71.2 (−4.83, −66.3), r₂₂ = −50.9 (−4.99, −45.9), r₃₃ = +2.65 (+1.32, +1.32), r₁₃ = −1.03 (−2.69, +1.67), and symmetry gives the rest.", "The largest coefficient for any polarisation of the light and direction of the field is 101 pm/V, for light polarised at θ = 55° from z and φ = −30° from x, and a field along [1 −1 0]. The clamped permittivity along that field is 595.", "Of that coefficient, taken as positive, the electrons give +7.89 pm/V and the ions +93.1. The ions' largest part comes from the vibration at 31 cm⁻¹ (+84.6 pm/V, with its kinetic energy 78% on As and 20% on Se). An assumed error of 0.06 eV/Å² in the force constants could change the largest r by about 19.2 pm/V.", "The electrons' refractive index n at low frequency is 4.975 for light polarised across c and 3.715 along it. A field E changes the refractive index n by −n³rE/2.", "The product n³r reaches 9792 pm/V, for light polarised at θ = 68° from z and φ = −30° from x, and a field along [1 −1 0]. There n is 4.725 and r is 92.8 pm/V, of which the electrons give +7.64 pm/V and the ions +85.2. The ions' largest part comes from the vibration at 31 cm⁻¹ (+78.3 pm/V, with its kinetic energy 78% on As and 20% on Se). An assumed error of 0.06 eV/Å² in the force constants could change the r in the largest n³r by about 17.7 pm/V.", "The ratio of n³r to the clamped permittivity along the field reaches 51.4 pm/V, for light polarised at θ = 71° from z and φ = −30° from x, and a field at θ = 9° from z and φ = −30° from x. There n is 4.770, the clamped permittivity is 32.4, and r is 15.3 pm/V, of which the electrons give +3.44 pm/V and the ions +11.9. The ions' largest part comes from the vibration at 31 cm⁻¹ (+12.5 pm/V, with its kinetic energy 78% on As and 20% on Se). An assumed error of 0.06 eV/Å² in the force constants could change the r in the largest n³r over the permittivity by about 2.83 pm/V."]}, "run_times": {"this_property": ["r²SCAN DFPT Raman tensors and χ⁽²⁾ with their ground state (5 atoms, 6×6×6 k-mesh, 18×18×18 k-mesh for the density and further k-points of its own for the field's response): 4.8 min on 16 vCPUs (AMD EPYC).", "r²SCAN+rVV10 finite-difference Γ-point phonons with their ground state, 2 runs (5 atoms): 36 s (392 k-points) and 1.9 min (1,350 k-points) on 16 vCPUs (AMD EPYC).", "r²SCAN DFPT permittivity and Born charges with their ground state (5 atoms, 392 k-points, 2,646-point k-mesh for the density and further k-points of its own for the field's response): 3.1 min on 4 vCPUs (Intel Xeon 6975P-C).", "Together these used 2.2 vCPU-hours."]}}